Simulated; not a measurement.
{"material": "amorphous SiO₂/largely crystalline HfO₂ with an oxide layer of 75% Na and 25% Ta", "family": "dipole layers between amorphous silica and largely crystalline hafnia", "design": {"dopant": "Na", "codopant": "Ta", "share": 25}, "added_cations_1e14_per_cm2": {"Na": 5.44, "Ta": 1.81}, "method": "Learned potentials made this structure. NEP89 quenched the two films, and PET-MAD relaxed them, and then, with every mass set to 25 u, melted the middle of the stack at 5000 K, held it at 3200 K for 4.5 ps, cooled it to 1400 K in 9 ps and then to 100 K, and relaxed it. r²SCAN at 500 eV (PAW, Γ point, dipole correction) then relaxed it for up to 12 steps, towards 0.12 eV/Å. Atoms tagged 0 stayed where the potentials put them, and those tagged 2 moved as one body. The undoped stacks' and crystalline oxides' values were calculated beforehand in the DFT code, with the same PAW files. A threshold shift is the vacuum step of a blank, which is the same stack with a layer of HfO₂, less this stack's.", "check_against_measurements": "This method missed its check: for six elements, differences between mean shifts were 0.32 V off, where 0.25 was allowed and predicting no change gives 0.44. That supports a large change's direction, and not its size. The other quantities are unchecked. No measured shift was compared for Na.", "limits": "There is no silicon channel, gate metal or fixed charge, and the layer was put at the interface by hand. The potentials have no explicit long-range electrostatics. PET-MAD's energies favour large dipoles more than r²SCAN's do, so it probably exaggerates differences between layers. The slab's free faces can set its gap. The melt's height is fixed by an assumed volume for each oxide, which the added thickness mostly repeats.", "note": "This is one small glass. Its step scatters from glass to glass by 0.6 to 1.2 V, depending on the layer, so only the mean of many is a prediction. A state's shares are as the DFT code divides it among the atoms, and another division would give other shares.", "zero_of_the_shifts": "The blank only adds HfO₂ to HfO₂, which should shift nothing, yet its vacuum step lies 0.26 ± 0.05 V from that of the stack with no layer, for an unknown cause. So the zero of these shifts is unsure by about that much, and those from the blank were mostly more negative than the measured ones.", "threshold_shift_of_all_cells_V": {"mean": -1.334, "standard_error": 0.088, "cells": 127, "mean_from_the_stack_with_no_layer": -1.066}, "r2SCAN": {"vacuum_step_hafnia_less_silica_eV": -1.231, "slab_gap_eV": 4.261, "highest_filled_state_shares": {"Si": 0.04, "O": 0.95, "Hf": 0.0, "Na": 0.01, "Ta": 0.0}, "lowest_empty_state_shares": {"Si": 0.0, "O": 0.4, "Hf": 0.58, "Na": 0.0, "Ta": 0.01}, "threshold_shift_V": -0.911, "largest_force_left_eV_per_angstrom": 0.034, "dopants": {"Na": {"effective_coordination_number": 3.91, "oxygen_bond_angstrom": 2.455, "share_of_its_oxygens_on_Si": 0.73, "share_of_its_oxygens_on_Hf": 0.32}, "Ta": {"effective_coordination_number": 4.12, "oxygen_bond_angstrom": 1.898, "share_of_its_oxygens_on_Si": 0.33, "share_of_its_oxygens_on_Hf": 0.56}}, "Si_O_Si_bridges": 44, "oxygens_on_one_Si": 9, "O_O_bonds": 0}, "structure_from_the_learned_potentials": {"cell_angstrom": [10.5, 10.5, 29.0], "elements": "Si Si O O O Si O Si Si O O Si O O Si O O O O O O Si O O Si Si Si Si O O O Si O O O O Si O Si O O O O O Si O O O Si O O Si O Si O O Si O O O Si O Si O O O O O Si O Si O Hf O Hf O O O O O O O O O Hf Hf Hf Hf O O O O O O O Hf Hf Hf O O O O O Hf Hf O O O O Hf O Hf O O O Hf O Hf Hf O Hf O O Hf O O O O Hf Hf Hf O Hf O O O O O Hf O Hf O O O O Na O O O Na O O O Na Ta Na Na O Ta Na", "tags": "1101001110111000010010110100001001100010000000110111110001011111001110111111111111212121212221121122212222212222121221221212122121211121211112221111111111111111", "positions_angstrom": [[7.892, 7.316, 11.944], [5.755, 7.579, 9.833], [6.332, 1.3, 5.475], [3.2, 5.096, 10.648], [5.314, 8.679, 8.682], [4.929, 1.329, 6.329], [3.932, 2.627, 10.57], [7.685, 4.109, 10.876], [1.398, 1.122, 12.758], [9.841, 3.925, 7.202], [5.924, 4.425, 10.508], [6.915, 0.288, 15.388], [0.94, 2.173, 11.616], [1.359, 10.039, 5.722], [8.41, 9.022, 7.669], [3.289, 8.158, 5.902], [5.456, 6.79, 6.698], [8.125, 5.742, 11.432], [3.045, 9.826, 7.915], [9.927, 9.384, 7.24], [4.3, 7.255, 10.443], [8.284, 3.799, 7.664], [1.692, 2.26, 13.937], [0.573, 10.369, 13.188], [10.483, 0.13, 6.367], [7.76, 7.823, 15.168], [7.74, 1.018, 6.249], [6.879, 6.454, 7.393], [4.402, 2.863, 6.409], [0.426, 1.409, 7.237], [9.366, 3.526, 11.159], [3.821, 6.833, 6.681], [3.861, 0.31, 5.638], [5.29, 1.225, 12.352], [10.414, 2.073, 15.943], [8.003, 7.577, 7.064], [0.567, 2.962, 7.628], [3.082, 6.84, 8.159], [10.252, 2.312, 10.55], [7.867, 2.301, 7.236], [8.279, 9.181, 9.261], [9.19, 0.723, 5.496], [6.716, 6.516, 9.012], [3.444, 5.372, 6.055], [4.472, 10.071, 8.688], [1.948, 3.514, 7.054], [7.209, 1.193, 14.048], [4.302, 0.011, 10.207], [2.856, 9.693, 6.284], [9.111, 7.31, 15.933], [7.215, 2.903, 11.949], [2.931, 6.591, 9.827], [6.549, 7.889, 11.215], [6.889, 1.415, 12.474], [8.104, 3.951, 9.256], [0.556, 2.949, 9.246], [3.469, 4.04, 7.004], [7.706, 7.294, 13.572], [7.447, 10.14, 7.031], [7.864, 9.462, 15.149], [4.403, 4.12, 10.066], [2.841, 0.659, 12.145], [1.461, 1.878, 15.496], [9.008, 8.509, 11.55], [3.98, 4.497, 8.509], [5.157, 0.792, 7.862], [1.576, 7.117, 10.422], [7.529, 0.218, 11.541], [4.1, 1.178, 11.298], [7.414, 4.981, 6.968], [8.675, 9.937, 10.691], [9.68, 0.733, 10.332], [7.671, 4.659, 19.429], [4.155, 5.957, 17.295], [7.627, 9.8, 19.578], [2.34, 3.315, 19.978], [9.395, 5.804, 19.617], [7.768, 3.28, 17.949], [7.685, 6.048, 17.876], [0.528, 8.709, 17.948], [5.823, 5.82, 19.417], [0.59, 3.526, 18.005], [2.401, 9.575, 23.516], [7.618, 8.62, 17.98], [2.399, 2.891, 21.991], [2.454, 2.057, 18.419], [5.898, 8.14, 21.996], [9.342, 7.309, 18.113], [4.149, 6.736, 21.51], [5.963, 3.28, 19.847], [9.401, 9.571, 23.521], [7.649, 9.258, 21.704], [2.398, 1.515, 23.463], [0.592, 6.175, 17.785], [5.354, 10.343, 15.551], [4.151, 0.225, 23.088], [2.232, 7.413, 18.012], [9.561, 2.148, 17.952], [2.4, 6.765, 23.466], [0.65, 9.258, 21.701], [0.652, 6.737, 21.51], [7.31, 1.086, 16.759], [0.649, 4.008, 21.698], [5.899, 2.892, 21.991], [7.65, 0.224, 23.089], [2.397, 4.323, 23.517], [7.648, 6.738, 21.51], [2.492, 0.444, 19.738], [4.148, 1.487, 21.507], [7.65, 5.475, 23.09], [0.652, 1.486, 21.505], [9.4, 2.89, 21.99], [9.426, 3.261, 19.873], [5.901, 4.319, 23.52], [0.79, 0.966, 18.079], [4.149, 5.475, 23.092], [7.651, 1.486, 21.506], [5.988, 7.269, 17.9], [0.65, 5.474, 23.088], [9.4, 6.762, 23.464], [0.631, 9.985, 19.474], [4.15, 4.009, 21.703], [2.473, 5.796, 19.404], [9.4, 8.14, 21.995], [4.085, 3.481, 18.19], [4.153, 9.261, 21.699], [9.4, 1.51, 23.459], [2.171, 0.391, 15.693], [2.401, 8.141, 21.994], [4.258, 9.967, 19.346], [0.65, 0.225, 23.087], [4.116, 0.978, 17.876], [4.166, 4.794, 19.685], [3.65, 8.889, 14.003], [5.899, 9.569, 23.525], [2.413, 8.495, 19.762], [9.4, 4.321, 23.518], [5.835, 8.513, 19.849], [5.917, 2.2, 17.948], [6.085, 0.546, 19.276], [0.629, 4.783, 19.518], [5.901, 1.509, 23.458], [7.65, 4.009, 21.701], [5.897, 6.76, 23.466], [3.655, 4.963, 14.544], [0.014, 9.449, 15.223], [2.482, 2.918, 16.313], [6.341, 7.36, 15.843], [2.409, 8.081, 16.144], [2.558, 4.051, 12.657], [4.278, 8.714, 17.716], [9.172, 0.519, 19.157], [5.523, 3.341, 16.141], [10.344, 5.663, 10.341], [3.982, 4.32, 16.209], [4.877, 6.906, 13.949], [2.012, 8.79, 12.072], [9.401, 8.54, 19.91], [3.566, 9.529, 15.652], [10.274, 4.932, 16.049]]}, "structure_after_r2SCAN": {"cell_angstrom": [10.5, 10.5, 29.0], "elements": "Si Si O O O Si O Si Si O O Si O O Si O O O O O O Si O O Si Si Si Si O O O Si O O O O Si O Si O O O O O Si O O O Si O O Si O Si O O Si O O O Si O Si O O O O O Si O Si O Hf O Hf O O O O O O O O O Hf Hf Hf Hf O O O O O O O Hf Hf Hf O O O O O Hf Hf O O O O Hf O Hf O O O Hf O Hf Hf O Hf O O Hf O O O O Hf Hf Hf O Hf O O O O O Hf O Hf O O O O Na O O O Na O O O Na Ta Na Na O Ta Na", "tags": "1101001110111000010010110100001001100010000000110111110001011111001110111111111111212121212221121122212222212222121221221212122121211121211112221111111111111111", "positions_angstrom": [[7.95, 7.313, 11.854], [5.756, 7.58, 9.825], [6.332, 1.3, 5.475], [3.212, 5.089, 10.642], [5.314, 8.679, 8.682], [4.929, 1.329, 6.329], [3.964, 2.623, 10.571], [7.695, 4.12, 10.859], [1.435, 1.077, 12.664], [9.841, 3.925, 7.202], [5.93, 4.451, 10.499], [7.099, 0.231, 15.252], [0.955, 2.148, 11.562], [1.359, 10.039, 5.722], [8.41, 9.022, 7.669], [3.289, 8.158, 5.902], [5.456, 6.79, 6.698], [8.166, 5.74, 11.351], [3.045, 9.826, 7.915], [9.927, 9.384, 7.24], [4.305, 7.25, 10.444], [8.284, 3.799, 7.664], [1.815, 2.216, 13.809], [0.61, 10.329, 13.103], [10.483, 0.13, 6.367], [7.901, 7.787, 15.026], [7.74, 1.018, 6.249], [6.879, 6.454, 7.393], [4.402, 2.863, 6.409], [0.426, 1.409, 7.237], [9.367, 3.504, 11.158], [3.821, 6.833, 6.681], [3.861, 0.31, 5.638], [5.309, 1.229, 12.376], [10.557, 1.938, 15.761], [8.003, 7.577, 7.064], [0.567, 2.962, 7.628], [3.082, 6.84, 8.159], [10.249, 2.301, 10.532], [7.867, 2.301, 7.236], [8.279, 9.181, 9.261], [9.19, 0.723, 5.496], [6.716, 6.516, 9.012], [3.444, 5.372, 6.055], [4.472, 10.071, 8.688], [1.948, 3.514, 7.054], [7.352, 1.201, 13.962], [4.386, 0.01, 10.205], [2.856, 9.693, 6.284], [9.263, 7.261, 15.752], [7.199, 2.922, 11.915], [2.942, 6.578, 9.82], [6.568, 7.879, 11.2], [6.913, 1.424, 12.426], [8.104, 3.951, 9.256], [0.556, 2.949, 9.246], [3.469, 4.04, 7.004], [7.803, 7.231, 13.468], [7.447, 10.14, 7.031], [8.045, 9.421, 14.973], [4.419, 4.121, 10.061], [2.862, 0.602, 12.051], [1.614, 1.791, 15.348], [9.041, 8.529, 11.508], [3.98, 4.497, 8.509], [5.157, 0.792, 7.862], [1.58, 7.094, 10.407], [7.512, 0.231, 11.468], [4.147, 1.17, 11.288], [7.414, 4.981, 6.968], [8.686, 9.95, 10.665], [9.679, 0.738, 10.289], [7.855, 4.608, 19.204], [4.358, 5.84, 17.118], [7.809, 9.758, 19.342], [2.508, 3.282, 19.736], [9.574, 5.756, 19.401], [7.942, 3.243, 17.715], [7.856, 5.995, 17.667], [0.704, 8.668, 17.695], [6.01, 5.767, 19.236], [0.722, 3.486, 17.747], [2.582, 9.55, 23.274], [7.798, 8.568, 17.761], [2.58, 2.865, 21.748], [2.645, 1.98, 18.221], [6.08, 8.114, 21.754], [9.515, 7.254, 17.904], [4.33, 6.711, 21.268], [6.149, 3.229, 19.613], [9.582, 9.546, 23.278], [7.83, 9.233, 21.461], [2.58, 1.489, 23.22], [0.754, 6.121, 17.545], [5.545, 10.284, 15.41], [4.332, 0.2, 22.845], [2.386, 7.359, 17.776], [9.708, 2.079, 17.723], [2.581, 6.74, 23.223], [0.83, 9.233, 21.458], [0.833, 6.712, 21.267], [7.53, 0.999, 16.627], [0.83, 3.983, 21.455], [6.08, 2.866, 21.748], [7.832, 0.199, 22.846], [2.578, 4.298, 23.274], [7.829, 6.713, 21.267], [2.672, 0.391, 19.54], [4.329, 1.462, 21.264], [7.831, 5.449, 22.847], [0.833, 1.461, 21.262], [9.581, 2.865, 21.748], [9.6, 3.21, 19.642], [6.082, 4.294, 23.277], [0.971, 0.925, 17.887], [4.33, 5.449, 22.849], [7.832, 1.461, 21.263], [6.154, 7.22, 17.724], [0.831, 5.449, 22.846], [9.581, 6.736, 23.221], [0.812, 9.927, 19.244], [4.331, 3.984, 21.46], [2.641, 5.756, 19.17], [9.581, 8.115, 21.752], [4.272, 3.39, 17.977], [4.334, 9.236, 21.457], [9.581, 1.485, 23.216], [2.348, 0.315, 15.513], [2.582, 8.116, 21.751], [4.431, 9.906, 19.132], [0.832, 0.2, 22.844], [4.294, 0.897, 17.667], [4.335, 4.757, 19.426], [3.856, 8.871, 13.784], [6.08, 9.543, 23.282], [2.58, 8.449, 19.523], [9.581, 4.296, 23.275], [6.018, 8.463, 19.62], [6.1, 2.139, 17.752], [6.258, 0.492, 19.076], [0.8, 4.723, 19.262], [6.082, 1.484, 23.215], [7.831, 3.984, 21.458], [6.078, 6.735, 23.223], [3.832, 4.887, 14.358], [0.157, 9.398, 15.145], [2.652, 2.83, 16.135], [6.479, 7.336, 15.683], [2.616, 7.995, 15.901], [2.651, 3.988, 12.586], [4.446, 8.64, 17.508], [9.359, 0.459, 18.941], [5.692, 3.225, 15.916], [10.407, 5.562, 10.294], [4.161, 4.215, 16.006], [5.038, 6.846, 13.695], [2.106, 8.758, 12.012], [9.588, 8.498, 19.674], [3.756, 9.467, 15.446], [10.247, 4.869, 15.839]]}, "run_times": ["melt and quench of 2 cells with the learned potential PET-MAD, 64 runs (160 atoms): 1,994 to 6,026 s each on 4 vCPUs (AMD EPYC, Intel Xeon).", "r²SCAN relaxation, 127 runs (160 atoms): 106 to 1,113 s each on 16 vCPUs (AMD EPYC, Intel Xeon).", "HSE06 single point, 4 runs (160 atoms): 590 to 739 s each on 16 vCPUs (AMD EPYC, Intel Xeon)."]}